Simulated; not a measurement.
{"title": "Infrared bands before and after a step. First ligand exchange, on β-Si₃N₄(0001) with 6.0 NH₂ and 6.0 NH per nm²: SiMe₃Cl binds at N–H and loses Me as CH₄", "sort": "first ligand exchange", "process": "Steps of this sort occur in an inhibitor's adsorption for area-selective deposition. These molecules and this surface are one of many combinations that were calculated for comparison, and need not be a working process.", "equation": "N–H* + SiMe₃Cl → N–SiMe₂Cl* + CH₄", "notation": "A star marks what is bound to the surface. Me is methyl.", "surface": "β-Si₃N₄(0001) with 6.0 NH₂ and 6.0 NH per nm²", "molecules": ["SiMe₃Cl, chlorotrimethylsilane", "CH₄, methane"], "series": [{"series": "on several surfaces: SiMe₃Cl binds at X–H and loses Me as CH₄", "what_changes": "the surface", "here": "β-Si₃N₄(0001) with 6.0 NH₂ and 6.0 NH per nm²"}, {"series": "on β-Si₃N₄(0001) with 6.0 NH₂ and 6.0 NH per nm²: a precursor of Si binds at N–H and loses Me as CH₄", "what_changes": "the rest of the precursor", "here": "SiMe₃Cl"}, {"series": "on β-Si₃N₄(0001) with 6.0 NH₂ and 6.0 NH per nm²: SiMe₃Cl binds at N–H and loses L as HL", "what_changes": "which ligand L reacts", "here": "Me"}], "method": {"structures": "The slab was cut from the bulk crystal, with five atomic planes. Its lowest layers are held at the bulk's places, and their cut bonds are capped with H. Its top was annealed with the learned potential PET-MAD-S 1.6, and r²SCAN+rVV10 then chose among several forms. The cell has r²SCAN+rVV10's own lattice constants. The crystal's own narrow channels run straight through the slab, to its held back. A learned potential (or in a few steps a rule) proposed the step's product, and r²SCAN+rVV10 in our DFT code relaxed it and the surface before the step. Lower forms may exist. The periodic cell is 13.16 by 13.16 Å at 120°, with about 10 Å of vacuum along z. For this record each method relaxed all but the 60 held atoms again, in that same cell, by our quasi-Newton optimiser on VASP's forces, to 0.015 eV/Å unless a doubt says otherwise.", "dft": "Plane-wave PAW DFT in VASP 6.6.1, with a cutoff of 520 eV, the Γ point alone, Gaussian smearing of 0.01 eV, a dipole correction, and no spin unless a note says so. A value is r²SCAN+rVV10's unless it names another method.", "vibrations": "Each method's force constants are from central differences of its forces, at ±0.03 Å, or ±0.015 Å for an H on C, N, O, F or another H. Only the atoms whose positions are listed move: the added and the reacting groups, some other groups whose bond to H the step stretches, shortens or turns, and some of the atoms that hold them. The others are held in place, and atoms that a translation of the slab relates share their constants.", "bands": "A band gathers nearby modes with one assignment, and gives their summed intensity and their mean wavenumber, weighted by the intensities of r²SCAN+rVV10's modes. Another method's modes, and those with every moving H replaced by D, are matched by overlap, and left out where that is poor. Modes under 300 cm⁻¹ aren't given, nor the slab's own, nor most that are dark because like groups move out of phase. A band's coupling is the kinetic energy that the held neighbours would have as free masses, as a share of its own. It's stated from 4%, where the band is less sure, and the band is left out from 8%, or from 30% for a ligand's own motion. Some that are given still lie among the slab's own phonons, and would mix with them.", "assignments": "Our code makes the assignments, by each bond's share of the potential energy and the bends' kinetic energies. Shares are rough for bends, and for bonds in a ring or a bridge, so a name with a share under half is unsure too. “On” lists a group's bonded neighbours, and a dash says nothing of a bond's order. Symmetric and antisymmetric compare a bridge's bonds to like atoms, and otherwise the like bonds of the atom that is named first. A skeletal bend changes the directions of the named atom's bonds to heavy atoms. Its share is scaled down above 1100 cm⁻¹, where such motion is mostly recoil. A group is called hydrogen-bonded if its H points towards a C, N, O or F within 2.2 Å, and weakly so within 2.6 Å. Those limits are 2.3 and 2.9 Å for a heavier chalcogen or halogen, and 1.8 and 2.05 Å for a hydride. A force constant is the Cartesian one between the bond's two atoms, along the bond, and not a valence one.", "intensities": "An intensity is the usual double-harmonic one, per mole of cells, for only the named directions of the field. The normal one is from the slope of the whole cell's dipole, so it includes the slab's screening, and is that for a field in the vacuum. That slope is found from the forces in fields of ±0.1 V/Å in PBEsol, and otherwise from the displacements. The in-plane one sums both directions, from PBEsol's Born charges by perturbation theory, with no dipole correction. These are rough on so few k-points, and what their sum misses zero by is taken off the slab's own heavy atoms. ", "anharmonicity": "“With anharmonicity” is an estimate for stretches of H, which takes each bond as a Morse oscillator whose exponent is from DFT's forces at ±0.06 Å, with one exponent for all of a carbon's H. It's rough for hydrogen-bonded groups."}, "known_errors": ["Against 27 measured bands of groups on oxides and nitrides, mostly as powders or films, r²SCAN+rVV10's wavenumbers (with anharmonicity for stretches of H, and otherwise harmonic) are a median 1.5% off, or 27 cm⁻¹, with 11 too high. 25 are within 6%, and the worst is 9% off. Of 24 differences of 20 cm⁻¹ or more between like bands, 19 have the right sign, and their median error is 60%. 2 more measured bands couldn't be matched with a calculated one. 1 hadn't finished, and couldn't turn the verdict. That missed our marks, which were a median of 2.5%, nine in ten within 6%, four signs in five, and differences to 50%.", "Intensities weren't checked on surfaces. In 21 measured bands of 8 small gases, r²SCAN+rVV10's are a median 18% off, and lie between 0.7 and 1.6 times the measured ones, which are themselves unsure by 10 to 20%.", "The former's intensities of over 10 km/mol changed by a median of under 1% (at most 87%).", "The former's intensities of over 10 km/mol changed by a median 3% (at most 25%).", "Wavenumbers are unscaled, and are for this one structure at rest, with its periodic images moving in phase. Overtones, Fermi resonances, line widths, temperature, other conformers and sites, and coupling to groups that are held are all left out."], "before_the_step": {"moving_atoms": "Si₂N₃H₅", "modes_given": "13 of 30", "bands": [{"assignment": "antisymmetric N–H stretch of weakly hydrogen-bonded NH₂ on Si", "at": "N134 N143", "modes": 2, "harmonic_per_cm": {"r²SCAN+rVV10": 3600, "rev-vdW-DF2": 3491, "PBEsol": 3509, "HSE06-D3(BJ)": 3653}, "with_anharmonicity_per_cm": 3441, "harmonic_with_D_per_cm": 2654, "bond_Å": {"r²SCAN+rVV10": 1.011, "rev-vdW-DF2": 1.021, "PBEsol": 1.023, "HSE06-D3(BJ)": 1.009}, "force_constant_eV_per_Å2": 41.9, "hydrogen_bond": "2.24 Å from H to N"}, {"assignment": "symmetric N–H stretch of weakly hydrogen-bonded NH₂ on Si", "at": "N134 N143", "modes": 2, "harmonic_per_cm": {"r²SCAN+rVV10": 3498, "rev-vdW-DF2": 3392, "PBEsol": 3367, "HSE06-D3(BJ)": 3549}, "with_anharmonicity_per_cm": 3339, "harmonic_with_D_per_cm": 2529, "normal_intensity_km_per_mol": {"r²SCAN+rVV10": 0.0, "rev-vdW-DF2": 0.0, "PBEsol": 4.0, "HSE06-D3(BJ)": 0.2}, "bond_Å": {"r²SCAN+rVV10": 1.011, "rev-vdW-DF2": 1.021, "PBEsol": 1.023, "HSE06-D3(BJ)": 1.009}, "force_constant_eV_per_Å2": 41.9, "hydrogen_bond": "2.24 Å from H to N"}, {"assignment": "N–H stretch of weakly hydrogen-bonded NH on two Si", "at": "N104", "modes": 1, "harmonic_per_cm": {"r²SCAN+rVV10": 3395, "rev-vdW-DF2": 3261, "PBEsol": 3162, "HSE06-D3(BJ)": 3441}, "with_anharmonicity_per_cm": 3222, "harmonic_with_D_per_cm": 2480, "bond_Å": {"r²SCAN+rVV10": 1.021, "rev-vdW-DF2": 1.032, "PBEsol": 1.04, "HSE06-D3(BJ)": 1.018}, "force_constant_eV_per_Å2": 38.1, "hydrogen_bond": "2.24 Å from H to N"}, {"assignment": "scissor of NH₂ on Si", "at": "N134 N143", "modes": 2, "harmonic_per_cm": {"r²SCAN+rVV10": 1529, "rev-vdW-DF2": 1479, "PBEsol": 1442, "HSE06-D3(BJ)": 1536}, "range_per_cm": [1525, 1530], "harmonic_with_D_per_cm": 1147}, {"assignment": "bend of NH on two Si", "at": "N104", "modes": 1, "harmonic_per_cm": {"r²SCAN+rVV10": 1213, "rev-vdW-DF2": 1188, "PBEsol": 1186, "HSE06-D3(BJ)": 1225}, "harmonic_with_D_per_cm": 1017}, {"assignment": "rock of NH₂ on Si", "at": "N134 N143", "share_percent": 78, "coupling_percent": 5, "modes": 2, "harmonic_per_cm": {"r²SCAN+rVV10": 882, "rev-vdW-DF2": 871, "PBEsol": 883, "HSE06-D3(BJ)": 892}, "range_per_cm": [876, 897], "by_field_per_cm": {"normal": 893, "in_plane": 882}, "harmonic_with_D_per_cm": 708}, {"assignment": "Si–N stretch of NH₂ on Si", "at": "N134 N143", "modes": 2, "harmonic_per_cm": {"r²SCAN+rVV10": 837, "rev-vdW-DF2": 811, "PBEsol": 826, "HSE06-D3(BJ)": 850}, "range_per_cm": [834, 842], "by_field_per_cm": {"normal": 842, "in_plane": 836}, "harmonic_with_D_per_cm": 795, "bond_Å": {"r²SCAN+rVV10": 1.728, "rev-vdW-DF2": 1.741, "PBEsol": 1.732, "HSE06-D3(BJ)": 1.724}, "force_constant_eV_per_Å2": 20.2}, {"assignment": "bend of NH on two Si", "at": "N104", "share_percent": 78, "coupling_percent": 4, "modes": 1, "harmonic_per_cm": {"r²SCAN+rVV10": 772, "rev-vdW-DF2": 781, "PBEsol": 838, "HSE06-D3(BJ)": 784}, "normal_intensity_km_per_mol": {"r²SCAN+rVV10": 0.1, "rev-vdW-DF2": 0.1, "PBEsol": 14, "HSE06-D3(BJ)": 0.1}}], "strongest_left_out_for_their_coupling": ["wag of NH₂ on Si", "torsion of NH₂ on Si", "antisymmetric Si–N stretch of NH on two Si", "symmetric Si–N stretch of NH on two Si", "skeletal bend at NH on two Si"], "agreement": "rev-vdW-DF2's wavenumbers lie a mean 2.3% below r²SCAN+rVV10's, and it agrees on the order of 5 of 5 pairs of bands 20 to 200 cm⁻¹ apart. PBEsol's wavenumbers lie a mean 1.7% below r²SCAN+rVV10's, and it agrees on the order of 4 of 5 pairs of bands 20 to 200 cm⁻¹ apart. HSE06-D3(BJ)'s wavenumbers lie a mean 1.2% above r²SCAN+rVV10's, and it agrees on the order of 5 of 5 pairs of bands 20 to 200 cm⁻¹ apart.", "positions_Å": "Si86 1.54 9.81 11.77; Si89 3.90 11.62 11.77; N104 2.17 6.52 11.69; H128 2.93 6.48 12.37; N134 2.10 8.97 13.17; H137 2.03 9.51 14.03; H140 1.79 8.02 13.31; N143 4.34 12.52 13.17; H147 3.91 12.20 14.03; H149 5.32 12.73 13.30"}, "after_the_step": {"moving_atoms": "Si₃C₂H₁₀N₃Cl", "modes_given": "30 of 57", "bands": [{"assignment": "antisymmetric N–H stretch of weakly hydrogen-bonded NH₂ on Si", "at": "N143", "modes": 1, "harmonic_per_cm": {"r²SCAN+rVV10": 3584, "rev-vdW-DF2": 3472, "PBEsol": 3457, "HSE06-D3(BJ)": 3629}, "with_anharmonicity_per_cm": 3424, "harmonic_with_D_per_cm": 2641, "bond_Å": {"r²SCAN+rVV10": 1.012, "rev-vdW-DF2": 1.022, "PBEsol": 1.025, "HSE06-D3(BJ)": 1.01}, "force_constant_eV_per_Å2": 41.4, "hydrogen_bond": "2.35 Å from H to Cl or N"}, {"assignment": "symmetric N–H stretch of weakly hydrogen-bonded NH₂ on Si", "at": "N143", "modes": 1, "harmonic_per_cm": {"r²SCAN+rVV10": 3491, "rev-vdW-DF2": 3380, "PBEsol": 3356, "HSE06-D3(BJ)": 3534}, "with_anharmonicity_per_cm": 3331, "harmonic_with_D_per_cm": 2524, "bond_Å": {"r²SCAN+rVV10": 1.012, "rev-vdW-DF2": 1.022, "PBEsol": 1.025, "HSE06-D3(BJ)": 1.01}, "force_constant_eV_per_Å2": 41.4, "hydrogen_bond": "2.40 Å from H to Cl or N"}, {"assignment": "N–H stretch of hydrogen-bonded NH on two Si", "at": "N104", "modes": 1, "harmonic_per_cm": {"r²SCAN+rVV10": 3319, "rev-vdW-DF2": 3181, "PBEsol": 3093, "HSE06-D3(BJ)": 3366}, "with_anharmonicity_per_cm": 3134, "harmonic_with_D_per_cm": 2425, "bond_Å": {"r²SCAN+rVV10": 1.025, "rev-vdW-DF2": 1.037, "PBEsol": 1.044, "HSE06-D3(BJ)": 1.022}, "force_constant_eV_per_Å2": 36.6, "hydrogen_bond": "2.13 Å from H to N"}, {"assignment": "N–H stretch of hydrogen-bonded NH on two Si", "at": "N134", "modes": 1, "harmonic_per_cm": {"r²SCAN+rVV10": 3161, "rev-vdW-DF2": 3045, "PBEsol": 2939, "HSE06-D3(BJ)": 3215}, "with_anharmonicity_per_cm": 2943, "harmonic_with_D_per_cm": 2310, "bond_Å": {"r²SCAN+rVV10": 1.032, "rev-vdW-DF2": 1.043, "PBEsol": 1.052, "HSE06-D3(BJ)": 1.029}, "force_constant_eV_per_Å2": 33.1, "hydrogen_bond": "1.83 Å from H to N"}, {"assignment": "antisymmetric C–H stretch of CH₃ on Si", "at": "C161 C169", "modes": 4, "harmonic_per_cm": {"r²SCAN+rVV10": 3107, "rev-vdW-DF2": 3022, "PBEsol": 3043, "HSE06-D3(BJ)": 3136}, "range_per_cm": [3094, 3115], "with_anharmonicity_per_cm": 2980, "harmonic_with_D_per_cm": 2299, "normal_intensity_km_per_mol": {"r²SCAN+rVV10": 8.1, "rev-vdW-DF2": 9.2, "PBEsol": 3.0, "HSE06-D3(BJ)": 5.6}, "in_plane_intensity_km_per_mol": {"PBEsol": 13}, "bond_Å": {"r²SCAN+rVV10": 1.093, "rev-vdW-DF2": 1.102, "PBEsol": 1.103, "HSE06-D3(BJ)": 1.093}, "force_constant_eV_per_Å2": 30.2}, {"assignment": "symmetric C–H stretch of CH₃ on Si", "at": "C161 C169", "modes": 2, "harmonic_per_cm": {"r²SCAN+rVV10": 3015, "rev-vdW-DF2": 2936, "PBEsol": 2947, "HSE06-D3(BJ)": 3043}, "with_anharmonicity_per_cm": 2888, "harmonic_with_D_per_cm": 2166, "normal_intensity_km_per_mol": {"r²SCAN+rVV10": 3.5, "rev-vdW-DF2": 3.4, "PBEsol": 2.6, "HSE06-D3(BJ)": 2.9}, "in_plane_intensity_km_per_mol": {"PBEsol": 28}, "bond_Å": {"r²SCAN+rVV10": 1.094, "rev-vdW-DF2": 1.103, "PBEsol": 1.104, "HSE06-D3(BJ)": 1.093}, "force_constant_eV_per_Å2": 30.1}, {"assignment": "scissor of NH₂ on Si", "at": "N143", "modes": 1, "harmonic_per_cm": {"r²SCAN+rVV10": 1540, "rev-vdW-DF2": 1492, "PBEsol": 1455, "HSE06-D3(BJ)": 1546}, "harmonic_with_D_per_cm": 1153}, {"assignment": "antisymmetric deformation of CH₃ on Si", "at": "C161 C169", "modes": 4, "harmonic_per_cm": {"r²SCAN+rVV10": 1444, "rev-vdW-DF2": 1405, "PBEsol": 1380, "HSE06-D3(BJ)": 1449}, "range_per_cm": [1434, 1451], "harmonic_with_D_per_cm": 1042, "normal_intensity_km_per_mol": {"r²SCAN+rVV10": 6.7, "rev-vdW-DF2": 6.2, "PBEsol": 7.5, "HSE06-D3(BJ)": 6.7}, "in_plane_intensity_km_per_mol": {"PBEsol": 7.9}}, {"assignment": "bend of NH on two Si", "at": "N134", "modes": 1, "harmonic_per_cm": {"r²SCAN+rVV10": 1289, "rev-vdW-DF2": 1260, "PBEsol": 1254, "HSE06-D3(BJ)": 1312}}, {"assignment": "umbrella of CH₃ on Si", "at": "C161 C169", "modes": 2, "harmonic_per_cm": {"r²SCAN+rVV10": 1263, "rev-vdW-DF2": 1235, "PBEsol": 1205, "HSE06-D3(BJ)": 1272}, "range_per_cm": [1261, 1267], "by_field_per_cm": {"normal": 1267, "in_plane": 1262}, "harmonic_with_D_per_cm": 1005, "normal_intensity_km_per_mol": {"r²SCAN+rVV10": 11, "rev-vdW-DF2": 11, "PBEsol": 12, "HSE06-D3(BJ)": 11}, "in_plane_intensity_km_per_mol": {"PBEsol": 53}}, {"assignment": "bend of NH on two Si", "at": "N104", "modes": 1, "harmonic_per_cm": {"r²SCAN+rVV10": 1217, "rev-vdW-DF2": 1192, "PBEsol": 1190, "HSE06-D3(BJ)": 1234}, "normal_intensity_km_per_mol": {"r²SCAN+rVV10": 0.4, "rev-vdW-DF2": 0.2, "PBEsol": 0.0, "HSE06-D3(BJ)": 0.7}}, {"assignment": "antisymmetric Si–N stretch of NH on two Si", "at": "N134", "modes": 1, "harmonic_per_cm": {"r²SCAN+rVV10": 1015, "rev-vdW-DF2": 984, "PBEsol": 989, "HSE06-D3(BJ)": 1032}, "bond_Å": {"r²SCAN+rVV10": 1.706, "rev-vdW-DF2": 1.718, "PBEsol": 1.715, "HSE06-D3(BJ)": 1.702}, "force_constant_eV_per_Å2": 21.2}, {"assignment": "rock of NH₂ on Si", "at": "N143", "modes": 1, "harmonic_per_cm": {"r²SCAN+rVV10": 911, "rev-vdW-DF2": 896, "PBEsol": 903, "HSE06-D3(BJ)": 923}, "harmonic_with_D_per_cm": 731}, {"assignment": "bend of NH on two Si", "at": "N104", "modes": 1, "harmonic_per_cm": {"r²SCAN+rVV10": 904, "rev-vdW-DF2": 917, "PBEsol": 950, "HSE06-D3(BJ)": 919}, "harmonic_with_D_per_cm": 649, "normal_intensity_km_per_mol": {"r²SCAN+rVV10": 0.0, "rev-vdW-DF2": 0.6, "PBEsol": 0.6, "HSE06-D3(BJ)": 0.0}}, {"assignment": "Si–N stretch of NH₂ on Si", "at": "N143", "modes": 1, "harmonic_per_cm": {"r²SCAN+rVV10": 849, "rev-vdW-DF2": 824, "PBEsol": 838, "HSE06-D3(BJ)": 863}, "harmonic_with_D_per_cm": 807, "bond_Å": {"r²SCAN+rVV10": 1.723, "rev-vdW-DF2": 1.736, "PBEsol": 1.728, "HSE06-D3(BJ)": 1.718}, "force_constant_eV_per_Å2": 20.5}, {"assignment": "rock of CH₃ on Si", "at": "C161 C169", "share_percent": 63, "modes": 2, "harmonic_per_cm": {"r²SCAN+rVV10": 843, "rev-vdW-DF2": 826, "PBEsol": 817, "HSE06-D3(BJ)": 851}, "range_per_cm": [827, 857]}, {"assignment": "antisymmetric Si–C stretch of CH₃ on Si", "at": "C161 C169", "share_percent": 47, "mixed_with": "rock of CH₃ on Si (25%); skeletal bend at Si on two C, Cl and N (22%)", "modes": 1, "harmonic_per_cm": {"r²SCAN+rVV10": 797, "rev-vdW-DF2": 781, "PBEsol": 779, "HSE06-D3(BJ)": 807}, "harmonic_with_D_per_cm": 709, "normal_intensity_km_per_mol": {"r²SCAN+rVV10": 1.7, "rev-vdW-DF2": 1.6, "PBEsol": 3.5, "HSE06-D3(BJ)": 2.1}, "bond_Å": {"r²SCAN+rVV10": 1.858, "rev-vdW-DF2": 1.87, "PBEsol": 1.863, "HSE06-D3(BJ)": 1.858}, "force_constant_eV_per_Å2": 15.3}, {"assignment": "rock of CH₃ on Si", "at": "C161 C169", "share_percent": 75, "modes": 1, "harmonic_per_cm": {"r²SCAN+rVV10": 757, "rev-vdW-DF2": 745, "PBEsol": 744, "HSE06-D3(BJ)": 767}}, {"assignment": "symmetric Si–N stretch of NH on two Si", "at": "N134", "share_percent": 29, "mixed_with": "rock of CH₃ on Si (22%); symmetric Si–C stretch of CH₃ on Si (20%)", "coupling_percent": 5, "modes": 1, "harmonic_per_cm": {"r²SCAN+rVV10": 721, "rev-vdW-DF2": 707, "PBEsol": 702, "HSE06-D3(BJ)": 730}, "bond_Å": {"r²SCAN+rVV10": 1.713, "rev-vdW-DF2": 1.725, "PBEsol": 1.722, "HSE06-D3(BJ)": 1.709}, "force_constant_eV_per_Å2": 20.0}, {"assignment": "rock of CH₃ on Si", "at": "C161 C169", "share_percent": 49, "mixed_with": "antisymmetric Si–C stretch of CH₃ on Si (37%)", "modes": 1, "harmonic_per_cm": {"r²SCAN+rVV10": 691, "rev-vdW-DF2": 679, "PBEsol": 668, "HSE06-D3(BJ)": 702}, "harmonic_with_D_per_cm": 544, "normal_intensity_km_per_mol": {"r²SCAN+rVV10": 0.1, "rev-vdW-DF2": 0.6, "PBEsol": 0.1, "HSE06-D3(BJ)": 1.7}}, {"assignment": "Si–Cl stretch of Cl on Si", "at": "Cl173", "share_percent": 70, "coupling_percent": 14, "modes": 1, "harmonic_per_cm": {"r²SCAN+rVV10": 458, "rev-vdW-DF2": 446, "PBEsol": 445, "HSE06-D3(BJ)": 466}, "harmonic_with_D_per_cm": 439, "bond_Å": {"r²SCAN+rVV10": 2.104, "rev-vdW-DF2": 2.122, "PBEsol": 2.113, "HSE06-D3(BJ)": 2.101}, "force_constant_eV_per_Å2": 10.1}], "strongest_left_out_for_their_coupling": ["wag of NH₂ on Si", "symmetric Si–N stretch of NH on two Si", "bend of NH on two Si", "antisymmetric Si–N stretch of NH on two Si", "symmetric Si–C stretch of CH₃ on Si", "torsion of NH₂ on Si"], "agreement": "rev-vdW-DF2's wavenumbers lie a mean 2.4% below r²SCAN+rVV10's, and it agrees on the order of 40 of 40 pairs of bands 20 to 200 cm⁻¹ apart. PBEsol's wavenumbers lie a mean 2.9% below r²SCAN+rVV10's, and it agrees on the order of 38 of 40 pairs of bands 20 to 200 cm⁻¹ apart. HSE06-D3(BJ)'s wavenumbers lie a mean 1.3% above r²SCAN+rVV10's, and it agrees on the order of 40 of 40 pairs of bands 20 to 200 cm⁻¹ apart."}, "difference_spectrum": {"about": "r²SCAN+rVV10's harmonic spectrum of the moving groups alone, after the step less before, for a field along the normal, with Gaussian lines 20 cm⁻¹ wide at half height. These are its largest peaks above 1080 cm⁻¹ that come from the bands given, each as the km/mol of one line of the same height. A band that only shifts makes a loss beside a gain, though one of the two can be too low or too weak to be listed. Gases aren't included. Nor are any groups that were held, whose intensities can change by as much or more, as an adsorbate screens or turns them.", "peaks": [{"per_cm": 3604, "mostly": "antisymmetric N–H stretch of weakly hydrogen-bonded NH₂ on Si"}, {"per_cm": 3583, "mostly": "antisymmetric N–H stretch of weakly hydrogen-bonded NH₂ on Si"}, {"per_cm": 3491, "mostly": "symmetric N–H stretch of weakly hydrogen-bonded NH₂ on Si"}, {"per_cm": 3395, "mostly": "N–H stretch of weakly hydrogen-bonded NH on two Si"}, {"per_cm": 3319, "mostly": "N–H stretch of hydrogen-bonded NH on two Si"}, {"per_cm": 3161, "mostly": "N–H stretch of hydrogen-bonded NH on two Si"}, {"per_cm": 3113, "gain": 6.9, "mostly": "antisymmetric C–H stretch of CH₃ on Si"}, {"per_cm": 1548, "mostly": "scissor of NH₂ on Si"}, {"per_cm": 1528, "mostly": "scissor of NH₂ on Si"}, {"per_cm": 1446, "gain": 5.4, "mostly": "antisymmetric deformation of CH₃ on Si"}, {"per_cm": 1288, "mostly": "bend of NH on two Si"}, {"per_cm": 1213, "mostly": "bend of NH on two Si"}], "held_groups": "By PBEsol's forces in fields of ±0.1 V/Å, and with each bond as a local mode, the held bonds' stretches' summed normal intensity goes from 222 to 198 km/mol for 22 N–H."}, "run_times": ["r²SCAN+rVV10 relaxation in VASP, after a rough warm-up in PBEsol, 2 runs (159 to 168 atoms): 536 to 837 s each on 32 vCPUs (AMD EPYC, Intel Xeon).", "r²SCAN+rVV10 force constants and dipole derivatives by finite differences in VASP, after a rough warm-up in PBEsol, 12 runs (159 to 168 atoms): 1,017 to 5,537 s each on 32 vCPUs (AMD EPYC, Intel Xeon).", "rev-vdW-DF2 relaxation in VASP, after a rough warm-up in PBEsol, 2 runs (159 to 168 atoms): 1,133 to 1,353 s each on 16 vCPUs (AMD EPYC, Intel Xeon).", "rev-vdW-DF2 force constants and dipole derivatives by finite differences in VASP, after a rough warm-up in PBEsol, 10 runs (159 to 168 atoms): 921 to 10,989 s each on 16 vCPUs (AMD EPYC, Intel Xeon).", "PBEsol relaxation in VASP, after a rough warm-up in PBEsol, 2 runs (159 to 168 atoms): 748 to 987 s each on 16 vCPUs (AMD EPYC).", "PBEsol force constants and dipole derivatives by finite differences in VASP, after a rough warm-up in PBEsol, 10 runs (159 to 168 atoms): 569 to 2,753 s each on 16 vCPUs (AMD EPYC, Intel Xeon).", "PBEsol Born charges by perturbation theory in VASP, after a rough warm-up in PBEsol, 2 runs (159 to 168 atoms): 3,348 to 4,001 s each on 16 vCPUs (AMD EPYC).", "PBEsol forces in two fields along the normal in VASP, after a rough warm-up in PBEsol, 2 runs (159 to 168 atoms): 367 to 529 s each on 16 vCPUs (AMD EPYC).", "HSE06-D3(BJ) relaxation in VASP, after a rough warm-up in PBEsol, 2 runs (159 to 168 atoms): 3,779 to 7,109 s each on 32 vCPUs (Intel Xeon).", "HSE06-D3(BJ) force constants and dipole derivatives by finite differences in VASP, after a rough warm-up in PBEsol, 18 runs (159 to 168 atoms): 4,503 to 14,810 s each on 32 vCPUs (AMD EPYC, Intel Xeon)."]}